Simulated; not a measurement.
{"formula": "Na5WO4N", "space_group": "Cmc2_1", "property": "relaxed structure and formation energy", "method": {"name": "r²SCAN", "program": "dft", "known_error": "On oxides and halides in our tests, it missed measured formation enthalpies by 0.07 eV per atom and volumes by 1% on average. Its competing phases and elements may have used one too. Put on one zero, their energies agreed within 0.13 meV per atom in nine of ten, but about one magnetic run in fifty ended in another state."}, "notes": ["A learned potential took the relaxation's first steps, and DFT finished it. No distortion of lower symmetry was looked for, except any that an order of spins or orbitals brings, so the crystal may be unstable against one.", "The values with spin–orbit coupling rest on a further run, with no atom moved. All the others leave it out.", "The hull is built from a list of measured and predicted phases of these elements, in the same method. Most of those were relaxed by a learned potential and then loosely by DFT, which in a few left the potential's cell as it was.", "In our tests the cohesive energies of 22 transition metals missed by 0.4 eV per atom on average, and a compound carries its elements' errors in proportion.", "A label such as Na1 counts that element's sites, in the structure's order.", "The formation energy is relative to bcc Na, bcc W, O₂ molecules and N₂ molecules.", "Our list of phases has no other structure of this formula, so none was compared.", "In a wide-gap oxide of Ti, V, Nb, Ta, Mo or W, the gap in r²SCAN is typically 0 to 15% below the measured edge of absorption, by our tests."], "structure": {"cell": {"a": 9.808, "b": 5.758, "c": 10.557}, "sites": [["Na", "4a", 0, 0.0878, 0], ["Na", "8b", 0.1848, 0.1511, 0.2308], ["Na", "8b", 0.1919, 0.4816, 0.4799], ["W", "4a", 0, 0.2906, 0.7156], ["O", "8b", 0.1354, 0.2221, 0.8459], ["O", "8b", 0.1366, 0.1691, 0.6012], ["N", "4a", 0, 0.4057, 0.1859]], "relaxed_in": "r²SCAN", "before_relaxation": {"source": "a calculated one from the Materials Project", "space_group": "Cmc2_1", "cell": {"a": 9.994, "b": 5.847, "c": 10.772}, "sites": [["Na", "4a", 0, 0.0714, 0], ["Na", "8b", 0.1853, 0.1508, 0.2334], ["Na", "8b", 0.1915, 0.4846, 0.4834], ["W", "4a", 0, 0.2918, 0.7221], ["O", "8b", 0.136, 0.2199, 0.8512], ["O", "8b", 0.137, 0.1752, 0.6057], ["N", "4a", 0, 0.4024, 0.1975]]}}, "values": {"formation_energy_eV_per_atom": -1.719, "energy_above_hull_meV_per_atom": 0, "cohesive_energy_eV_per_atom": 4.4, "band_gap_eV": 3.72, "gap_is_direct": false, "least_direct_gap_eV": 3.77, "density_g_per_cm3": 4.2, "volume_Å3_per_atom": 13.55, "magnetic_order": "none", "formation_energy_with_spin_orbit_eV_per_atom": -1.714, "band_gap_with_spin_orbit_eV": 3.71, "least_direct_gap_with_spin_orbit_eV": 3.76, "dimensions_of_bonding": 3, "is_polar": true, "nearest_neighbours_Å": {"W–N": 1.78, "W–O": 1.93, "Na–O": 2.24}, "neighbours": {"Na1": "4 O (2 at 2.24 and 2 at 2.26 Å) and 1 N at 2.68 Å [distorted NaO₄N square pyramid]", "Na2": "4 O at 2.26 to 2.52 Å and 1 N at 2.38 Å [distorted NaO₄N square pyramid]", "Na3": "4 O at 2.27 to 2.50 Å and 1 N at 2.95 Å", "W": "1 N at 1.78 Å and 4 O (2 at 1.93 and 2 at 1.95 Å) [WNO₄ square pyramid]", "O1 and O2": "1 W at 1.93 to 1.95 Å and 5 Na at 2.24 to 2.52 Å", "N": "1 W at 1.78 Å and 5 Na (2 at 2.38, 1 at 2.68 and 2 at 2.95 Å)"}, "shortest_distances_of_other_pairs_Å": {"Na–Na": 3.01, "Na–W": 3.11}, "lowest_mixture_of_other_formulas": [{"formula": "Na4WO5", "space_group": "P-1", "share_of_atoms": 0.455, "formation_energy_eV_per_atom": -2.176, "structure_is_from": "the Materials Project"}, {"formula": "Na4WO2N2", "space_group": "P-1", "share_of_atoms": 0.409, "formation_energy_eV_per_atom": -1.305, "structure_is_from": "the Materials Project"}, {"formula": "Na2O", "space_group": "Fm-3m", "share_of_atoms": 0.136, "formation_energy_eV_per_atom": -1.356, "structure_is_from": "the Materials Project"}], "energy_above_that_mixture_meV_per_atom": -12}, "notes_on_the_results": {"notes": ["Through their 4 O and 1 N, Na1 and Na2 each share edges with 6 Na and 2 W, and corners with 8 Na (Na–O/N–Na 86 to 165°) and 1 W. Through its 4 O and 1 N, Na3 shares edges with 7 Na and 1 W, and corners with 6 Na (Na–O/N–Na 79 to 155°) and 3 W. Through its 4 O and 1 N, W shares edges with 8 Na, and corners with 9 Na.", "The relaxed crystal is itself among the listed phases, one from the Materials Project, and the Materials Project or the COD lists a sample in its space group.", "No moments survive from a start with parallel spins.", "The band gap is indirect, from Γ to the zone-boundary point k = (1, 0, 0). The least direct gap lies at Γ. Here k is in the reciprocal axes of the conventional cell."]}, "run_times": {"relaxation_and_ground_state": ["r²SCAN single point, 3 runs (22 atoms): from 16 s (24 k-points) to 53 s (144 k-points) on 4 vCPUs (AMD EPYC), summing to 1.7 min.", "r²SCAN relaxation (22 atoms, 32 k-points, 6 steps): 12 s on 16 vCPUs (AMD EPYC).", "r²SCAN single point with band energies (22 atoms, 32 k-points, bands at 56 k-points): 19 s on 16 vCPUs (AMD EPYC).", "r²SCAN single point with band energies (22 atoms, 32 k-points, bands at 15 k-points): 31 s on 4 vCPUs (AMD EPYC).", "r²SCAN+SOC single point with band energies (22 atoms, 24 k-points, bands at 10 k-points): 21 s on 16 vCPUs (AMD EPYC).", "Together these used 23 vCPU-minutes."]}}